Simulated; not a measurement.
{"formula": "CeFe3(BO3)4", "space_group": "R32", "property": "band gap and magnetic moments under pressure", "method": {"name": "r²SCAN+U (U = 1 eV on Ce and 2.5 eV on Fe), from cells of slightly less and more volume with the shape and atoms relaxed, at 0 K", "program": "dft", "known_error": "In our tests of r²SCAN on nine mostly stiff crystals without moments, the gap's dE/d ln V was on average 1.0 eV from the measured one and its dE/dP 7 meV per GPa, though a soft crystal's error per GPa can be many times that, and those tests say nothing of a magnet's slopes."}, "notes": ["The remaining notes are on the crystal's structure and ground state.", "In our tests on oxides, the gap in r²SCAN with a U missed measured ones by 0.5 eV on average, and was about as often too wide as too narrow.", "r²SCAN+U can choose the wrong magnetic order, or give one to a crystal that really has none."], "values": {"gap_slope_with_pressure_meV_per_GPa": -14.1, "gap_slope_with_log_volume_eV": 2.34, "least_direct_gap_slope_with_log_volume_eV": 2.31, "log_moment_slope_with_log_volume": 0.05, "hydrostatic_bulk_modulus_GPa": 167}, "structure": {"cell": {"a": 9.626, "c": 7.667}, "sites": [["Ce", "3a", 0, 0, 0], ["Fe", "9d", 0.5504, 0, 0], ["B", "3b", 0, 0, 0.5], ["B", "9e", 0.4464, 0, 0.5], ["O", "9e", 0.5897, 0, 0.5], ["O", "9e", 0.8564, 0, 0.5], ["O", "18f", 0.0257, 0.2154, 0.1865]], "relaxed_in": "r²SCAN+U (U = 1 eV on Ce and 2.5 eV on Fe)", "starting_structure": "a calculated one from the Alexandria database"}, "ground_state": {"method": "r²SCAN+U", "program": "dft", "energy_above_hull_meV_per_atom": 11, "band_gap_eV": 0.79, "magnetic_order": "antiferromagnetic"}, "notes_on_the_results": {"notes": ["With 2% less and more volume (steps of 0.02 in ln V), and the shape and atoms relaxed, in the same magnetic order, the pressure changes by +3.47 and −3.20 GPa, which is a bulk modulus of 167 GPa. Each 1% of volume changes a by 0.20% and c by 0.61%.", "The r²SCAN+U gap changes by −46 meV when squeezed and by +48 meV when stretched, so dE/d ln V is 2.34 eV and dE/dP is −14.1 meV per GPa.", "The least direct gap changes by −45 meV when squeezed and by +47 meV when stretched, so its dE/d ln V is 2.31 eV and its dE/dP is −13.8 meV per GPa.", "The integral of the spin density's size, which is 0.76 μB per atom, changes by −0.11% when squeezed and by +0.10% when stretched, so d ln m/d ln V is 0.05."]}, "run_times": {"this_property": ["r²SCAN+U relaxation in a fixed cell, 5 runs (40 atoms, 108 k-points, spin-polarised): from 79 s (2 steps) to 4.4 min (6 steps) on 16 vCPUs (Intel Xeon), summing to 15 min.", "r²SCAN+U single point with band energies, 3 runs (40 atoms, 108 k-points, bands at 24 k-points, spin-polarised): 71 s to 2.4 min each on 16 vCPUs (Intel Xeon), summing to 4.8 min.", "Together these used 5.4 vCPU-hours."]}}